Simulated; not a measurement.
{"formula": "Mn2Pd3O8", "space_group": "C2/m", "property": "lattice thermal conductivity", "of": {"temperature_K": 600}, "method": {"name": "the phonons' Boltzmann equation with three-phonon, four-phonon and isotope scattering but none by spins, and wave-like tunnelling between branches, on forces from r²SCAN+U", "program": "The DFT code, phono3py 4.13 and FourPhonon 1.3, with our own scripts for the force constants", "known_error": "In our test of r²SCAN near 300 K on 44 crystals that are bonded in three dimensions, it lay typically 13% above single crystals' measured values and 50% above polycrystals', and one in ten was off by a factor of 2. None of those was a metal or a magnet, or held hydrogen."}, "notes": ["The crystal is taken as perfectly ordered, and any mixing of its elements on one kind of site, as in a solid solution, would usually lower the conductivity, and greatly if their masses differ widely.", "The conductivity is a mean over directions, for the perfect lattice as it is at 0 K, whether or not that survives to this temperature.", "The force constants were fitted to the forces in 108 randomly displaced supercells, with Born charges found by perturbation theory with PBEsol+U, on the crystal as relaxed in that, with a U of 3.9 eV on Mn.", "The forces are those of the antiferromagnetic state that was calculated, at 0 K. Heat that the spins carry is left out, and so is their scattering of phonons. That scattering would lower the lattice's part, above all where the spins are disordered. In our test at 300 K, MnF₂, MnO and MnTe, and NiO and Fe₂O₃ with a U, came out at 0.7 to 1.4 times their measured conductivities, but Cr₂O₃ at 3.4 times.", "The strongest bonds set the cubic forces' share, which says little of a loosely held atom.", "The carriers' medians are weighted by the heat that each mode carries, and that of the free path needn't be the product of the other two. These medians follow whichever modes still carry the heat, so more scattering can raise them.", "The carriers' speed along a direction is only its part that way, and the figures that name no direction are of the mean.", "Branches are counted from the lowest at each wavevector.", "The phonons' mesh has 630 wavevectors, and a listed mode's share of the heat is that of all its equivalent wavevectors together. The modes nearest Γ also stand for the longer waves that the mesh misses, so their shares, and those of the lowest frequencies, depend on the mesh.", "Tunnelling between branches is in the conductivity, and is left out of the shares of the heat and of the medians.", "An element's sites are numbered in the order in which the structure lists them.", "The heat capacity and the diffusivity too are the vibrations' alone.", "Wavevectors q are in the reciprocal axes of the conventional cell.", "The remaining notes are on the crystal's structure and ground state.", "In our tests on oxides of divalent Mn or Ni, the gap in r²SCAN with a U was mostly too narrow, by up to 1.8 eV.", "r²SCAN+U can choose the wrong magnetic order, or give one to a crystal that really has none."], "structure": {"cell": {"a": 10.185, "b": 5.988, "c": 5.169, "beta": 104.13}, "sites": [["Mn", "4i", 0.2918, 0, 0.8887], ["Pd", "2a", 0, 0, 0], ["Pd", "4h", 0, 0.2523, 0.5], ["O", "4i", 0.1034, 0, 0.3825], ["O", "4i", 0.3948, 0, 0.6021], ["O", "8j", 0.1186, 0.2267, 0.8742]], "relaxed_in": "r²SCAN+U (U = 1.7 eV on Mn)", "starting_structure": "a calculated one from the Alexandria database"}, "values": {"conductivity_W_per_m_K": 7.7, "conductivity_by_axis_W_per_m_K": {"a": 4.9, "b": 8.9, "c": 9.7}, "principal_conductivities_W_per_m_K": [4.5, 8.9, 9.7], "isotopically_pure_conductivity_W_per_m_K": 7.8, "conductivity_in_100_nm_grains_W_per_m_K": 5.2, "conductivity_by_axis_within_one_100_nm_grain_W_per_m_K": {"a": 3.1, "b": 6.3, "c": 6.4}, "frequency_below_which_heat_is_carried_in_100_nm_grains_cm-1": {"50%": 78, "90%": 194}, "percent_of_heat_by_the_lowest_three_branches_in_100_nm_grains": 76, "lattice_thermal_diffusivity_mm2_per_s": 2.4, "isochoric_heat_capacity_MJ_per_m3_K": 3.26, "heat_carriers": {"median_free_path_nm": 35, "median_speed_km_per_s": 3.3, "median_lifetime_ps": 9.2, "percent_of_heat_capacity_that_carries_half_the_heat": 0.83}, "heat_carriers_along_the_best_direction": {"median_speed_km_per_s": 2.7, "median_lifetime_ps": 9.6, "percent_of_heat_capacity_that_carries_half_the_heat": 0.44}, "heat_carriers_along_the_worst_direction": {"median_speed_km_per_s": 2.8, "median_lifetime_ps": 12, "percent_of_heat_capacity_that_carries_half_the_heat": 0.22}, "frequency_below_which_heat_is_carried_cm-1": {"50%": 64, "90%": 159}, "percent_of_heat_by_frequency_cm-1": {"0 to 50": 31, "50 to 75": 29, "75 to 100": 16, "100 to 125": 8, "125 to 150": 4, "150 to 175": 3, "175 to 200": 2, "200 to 225": 1, "over 225": 5}, "percent_of_heat_by_branch": {"1": 24, "2": 33, "3": 26, "4": 3, "5": 2, "6": 2, "7 to 39": 10}, "modes_that_carry_the_most_heat": [{"branch": 3, "at": "q = (0, 1/7, 0)", "equivalent_wavevectors": 2, "frequency_cm-1": 51, "speed_km_per_s": 6.3, "lifetime_ps": 33, "percent_of_heat": 3.3}, {"branch": 3, "at": "q = (0, 0, 1/9)", "equivalent_wavevectors": 2, "frequency_cm-1": 44, "speed_km_per_s": 6.1, "lifetime_ps": 40, "percent_of_heat": 3.2}, {"branch": 3, "at": "q = (1/5, 0, −1/9)", "equivalent_wavevectors": 2, "frequency_cm-1": 52, "speed_km_per_s": 6.0, "lifetime_ps": 28, "percent_of_heat": 2.1}, {"branch": 3, "at": "q = (0, 1/7, 1/9)", "equivalent_wavevectors": 4, "frequency_cm-1": 66, "speed_km_per_s": 6.0, "lifetime_ps": 15, "percent_of_heat": 2.0}, {"branch": 3, "at": "q = (1/5, 0, 0)", "equivalent_wavevectors": 2, "frequency_cm-1": 38, "speed_km_per_s": 5.5, "lifetime_ps": 34, "percent_of_heat": 2.0}, {"branch": 2, "at": "q = (0, 1/7, 1/9)", "equivalent_wavevectors": 4, "frequency_cm-1": 36, "speed_km_per_s": 3.4, "lifetime_ps": 42, "percent_of_heat": 1.9}, {"branch": 3, "at": "q = (1/5, 1/7, −1/9)", "equivalent_wavevectors": 4, "frequency_cm-1": 70, "speed_km_per_s": 5.9, "lifetime_ps": 14, "percent_of_heat": 1.8}, {"branch": 2, "at": "q = (1/5, 1/7, 0)", "equivalent_wavevectors": 4, "frequency_cm-1": 35, "speed_km_per_s": 3.6, "lifetime_ps": 34, "percent_of_heat": 1.7}], "heat_capacity_weighted_anharmonic_linewidth_percent_of_frequency": 2.3, "cubic_forces_at_classical_thermal_displacements_percent_of_harmonic": 21, "four_phonon_percent_of_heat_carrying_phonons_scattering": 8, "tunnelling_percent_of_conductivity": 6}, "ground_state": {"method": "r²SCAN+U", "program": "dft", "energy_above_hull_meV_per_atom": 116, "magnetic_order": "antiferromagnetic"}, "notes_on_the_results": {"notes": ["The direction of the lowest principal value lies along the normal to b and c.", "The conductivity would be 9% higher without four-phonon scattering, and 2% lower in the relaxation-time approximation.", "Our own correction for the longest sound waves, which phono3py's mesh samples poorly, gives 13% of the conductivity.", "The grains' walls are taken to scatter every phonon. The conductivity in grains includes 0.43 W/(m K) of tunnelling, which was calculated again with the walls' scattering added to the modes' widths. The values by axis within one grain include tunnelling.", "Tunnelling isn't calculated again for the mean values without four-phonon scattering and with one isotope of each element, but is held at 0.43 W/(m K).", "By the fitted force constants, the lowest optical mode at Γ is 136 cm⁻¹, with 92% of its kinetic energy on Mn; and the lowest mode of the waves that double the cell, at the zone-boundary point q = (1, 0, 0), is 21 cm⁻¹, moving the atoms mostly along c, with 59% of its kinetic energy on Pd (39% on Pd2 and 20% on Pd1), 22% on O and 19% on Mn. Under 40 cm⁻¹ the fit can be off by tens of cm⁻¹, and can hide a weak instability. A mode can be low because its atoms are heavy, so these shares needn't show which atom is held most loosely.", "A separate calculation of its harmonic spectrum, by frozen waves, found no imaginary mode at its own wavevectors."]}, "run_times": {"this_property": ["Drawing of randomly displaced supercells: 2 s on 4 vCPUs (AMD EPYC).", "r²SCAN+U single point, 112 runs (spin-polarised): from 10 s (39 atoms, 12 k-points) to 73 s (65 atoms, 12 k-points) on 16 vCPUs, summing to 69 min.", "PBEsol+U single point (13 atoms, 72 k-points, spin-polarised): 21 s on 4 vCPUs (Intel Xeon).", "PBEsol+U single point (13 atoms, 297 k-points, spin-polarised): 17 s on 16 vCPUs (Intel Xeon).", "PBEsol+U relaxation (13 atoms, 72 k-points, spin-polarised, 6 steps): 18 s on 16 vCPUs (Intel Xeon).", "PBEsol+U single point with band energies, 3 runs (13 atoms, 297 k-points, spin-polarised): from 31 s (bands at 42 k-points) to 40 s (bands at 15 k-points) on 16 vCPUs (Intel Xeon), summing to 1.8 min.", "PBEsol+U DFPT permittivity and Born charges with their ground state (13 atoms, 144 k-points, further k-points of its own for the field's response, spin-polarised): 97 s on 16 vCPUs (Intel Xeon).", "phono3py and FourPhonon, phonon Boltzmann transport with three-phonon scattering and randomly sampled four-phonon processes, after a fit of force constants to given forces (13 atoms, 630 three-phonon q-points): 6.0 min on 16 vCPUs (AMD EPYC).", "Together these used 21 vCPU-hours."]}}